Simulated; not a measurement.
{"formula": "AgB3O5", "space_group": "Pna2_1", "property": "orbital make-up of the electronic states", "method": {"name": "r²SCAN, with Löwdin's projections of the states", "program": "our DFT code", "known_error": "In our tests on 61 crystals, our DFT code and VASP agreed within 0.05 eV on a centre and 1 point on a share nine times in ten, but another choice of orbitals often changes a share by 10 to 60% of itself, and typically moves a centre by 0.1 eV, or by 0.3 for an early metal's d and 0.7 for a metal's p."}, "notes": ["Our DFT code projects the states on free atoms' orbitals, made orthogonal by Löwdin's method, and our own script averages over energy, so counts and shares are approximate.", "A shell's centre is the mean energy of the middle 80% of its filled states, over all its element's atoms, and its marks are the means around their 10% and 90% points. Its count includes its share of the bonds, so a formally empty shell has one too.", "What a shell has below the lowest energy that is counted, as in the 2s bands of N, O and F, is left out, so its count can be short.", "Energies are from the valence-band top, and states are counted down to −12 eV. A shell may have gaps between its marks, so its centre is a mean and needn't be a level. Weight in a distant band can pull a mark far out, and the centre too.", "The shares of the highest filled and the lowest empty state are means over any states that are degenerate with them. Those within 0.3 eV can differ, since a flatter band nearby can outweigh that state.", "The remaining notes are on the crystal's structure and ground state.", "r²SCAN puts Cu's and Ag's filled d levels too high, so such a compound's gap is typically 0.8 to 1.5 eV too narrow, and can close."], "caution": "Some of these results are doubtful; see the notes after them.", "structure": {"cell": {"a": 10.349, "b": 8.317, "c": 3.874}, "sites": [["Ag", "4a", 0.0776, 0.0877, 0], ["B", "4a", 0.028, 0.3981, 0.4226], ["B", "4a", 0.1636, 0.7447, 0.1554], ["B", "4a", 0.1861, 0.4584, 0.9647], ["O", "4a", 0.035, 0.7448, 0.0617], ["O", "4a", 0.0727, 0.5072, 0.7214], ["O", "4a", 0.1324, 0.3518, 0.2137], ["O", "4a", 0.2058, 0.8882, 0.2849], ["O", "4a", 0.2352, 0.6095, 0.1166]], "relaxed_in": "r²SCAN", "starting_structure": "a calculated one from the Materials Project"}, "values": {"filled_shells": {"Ag 4d": {"electrons_per_atom": 9.9, "centre_eV": -1.36, "lower_mark_eV": -3.1, "upper_mark_eV": -0.2}, "B 2p": {"electrons_per_atom": 1.1, "centre_eV": -6.32, "lower_mark_eV": -8.7, "upper_mark_eV": -3.4}, "O 2p": {"electrons_per_atom": 4.9, "centre_eV": -4.24, "lower_mark_eV": -8.6, "upper_mark_eV": -1.1}}, "shares_within_0.3_eV_of_the_valence_band_top_percent": {"Ag 4d": 67, "O 2p": 30, "B 2p": 1, "the rest": 2}, "shares_within_0.3_eV_of_the_conduction_band_bottom_percent": {"O 2p": 16, "Ag 4d": 4, "B 2p": 1, "the rest": 78}, "shares_of_the_highest_filled_state_percent": {"Ag 4d": 63, "O 2p": 34, "B 2p": 1, "the rest": 3}, "shares_of_the_lowest_empty_state_percent": {"O 2p": 14, "Ag 4d": 5, "B 2p": 1, "the rest": 81}}, "ground_state": {"method": "r²SCAN", "program": "our DFT code", "energy_above_hull_meV_per_atom": 7, "magnetic_order": "none"}, "notes_on_the_results": {"notes": ["The rest of the states lies in shells that aren't named, such as most elements' outer s, or in no orbital, as between the atoms. At the conduction-band bottom it is so large that the named shells are a poor description. Most metals' empty p shells aren't projected on, so their neighbours' counts and shares take in part of that weight.", "The remaining notes are on the crystal's structure and ground state.", "The crystal lies 7 meV per atom above another structure of this formula, one built by analogy with a form of LiB₃O₅, in space group Pna2_1 too but 11% larger in volume."]}, "run_times": {"this_property": ["Our DFT code, r²SCAN single point with density of states (36 atoms, 63 k-points, 588-point k-mesh for the density of states): 93 s on 16 vCPUs (AMD EPYC)."]}}